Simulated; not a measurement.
{"title": "A matched pair for the selective deposition of SiO₂: SiH₂(NEt₂)₂, with aniline as the inhibitor, on Ru(0001) and on SiO₂", "precursor": "SiH₂(NEt₂)₂ [bis(diethylamino)silane]", "inhibitor": "aniline", "co-reactant": "H₂O [water]", "series": ["Selective deposition: SiH₂(NEt₂)₂ [bis(diethylamino)silane], after aniline, on two surfaces. The first is each member in turn, and the second is amorphous SiO₂ with 4.1 OH per nm²", "Selective deposition: each precursor, after aniline, on two surfaces. The first is bare Ru(0001), and the second is amorphous SiO₂ with 4.1 OH per nm²"], "method": "Plane-wave PAW DFT, on periodic slabs. Learned potentials quenched any glass and proposed the poses and paths, and r²SCAN+rVV10 refined the lowest, so it gives the structures, bond lengths and charges. The other functionals' energies are single points on those structures, with hybrids only where the slab has a gap. A lower pose or path may exist, and only a few sorts of first reaction were searched. On a layer those were up to three sorts at what is left of the surface, and one attack on the inhibitor.", "known_errors": "Such calculations failed our test of whether they predict a measured selectivity. A kinetic rule, which we fixed beforehand, turned their energies into a call of growth on one surface, on the other, or with no selectivity. It was right for 22 of 50 published cases (44%), where always saying “no selectivity” is right for 25. Of the 25 selective cases it got 6 and had 3 backwards, and it called 9 of the other 25 selective. Where all the functionals agreed it was right for 19 of 38. On 24 further cases it got 11, as does that same guess. This tests the slabs, the energies and that rule together, and says nothing of any one energy's accuracy. The simpler comparisons of rates that are given here weren't tested themselves, and neither they nor the methods' agreement should be read as a forecast of whether or where a film grows. Each surface is one small, ideal patch, which is taken to stay as it is. A rate is that of the most reactive site that was found, however scarce, so a face with few such sites can seem as reactive as one with many. Steps, grain boundaries, dirt, later reactions, the precursor's decomposition in the gas and the growth of nuclei are left out, so a ratio of first steps' rates isn't a film's selectivity. This method's transition states missed our check against measurements: r²SCAN+rVV10 put 18 of 19, mostly of small molecules on silicon and metals, lower against the gas than experiments do, and was off by 0.38 eV on average (76% of their mean size, or 3.7 decades in a rate at 250 °C), and rev-vdW-DF2 by 0.30 eV (59%). A second check judged r²SCAN+rVV10's mean errors by pass marks that we fixed beforehand. Its measurements are mostly of small molecules, and its desorptions mostly of weakly bound ones, near 200 K. The 55 free-energy barriers to desorption from metals were 22% off, mostly too high, which passes, but is no better than guessing one value for all (rev-vdW-DF2 was 30% off, mostly too low, and misses). Without Au and Ag r²SCAN+rVV10's error is 32%, which would miss. The 31 on bare oxides and graphite were 18% off, which passes (rev-vdW-DF2 was 29% off, and misses). The 20 prefactors of desorption were 1.5 decades off, mostly too high, which only just passes, but is no better than guessing one value for all. The 16 free-energy barriers to a first reaction on metals were 26% off, mostly too low, which misses (rev-vdW-DF2 was 26% off, mostly too low, and misses). The 14 free-energy barriers to a layer's decomposition on metals were 51% off, mostly too high, which misses, and is no better than guessing one value for all (rev-vdW-DF2 was 50% off, and misses). The worst was four times too high, in a perfect layer that left its fragments no free site, and 3 more layers gave no value. The 10 chances that a precursor reacts at a collision were 4.2 decades off, too high in 8, which misses, and is no better than guessing one value for all (rev-vdW-DF2 was 4.0 decades off, too high in 8, and misses). About half of those references are our estimates from the dose that saturates a face, whereas the calculation is for its best site. The 12 chances that H₂ or CH₄ reacts at a collision with a metal were 1.6 decades off, too high in 12, which passes (rev-vdW-DF2 was 1.0 decades off, too high in 10, and passes). The 43 full layers' densities were 27% off, which misses. On metals the outcome was right for 42 of 43 molecules that react on heating, and 18 of 27 that leave whole, which misses. Another 5 of its slowest cases hadn't ended. No rate was checked for a precursor of Mo, Ru or Hf, on a native oxide, or for any precursor on a layer. The SiO₂ slab isn't in its lowest form. The values here count from the slab as it was prepared, unless they say otherwise.", "definitions": "Energies are electronic ones, in eV, with no zero-point term. A binding energy, a top and a reaction energy count from the surface and the molecule apart, and are negative where they lie lower. A reaction's top is its highest saddle, or what stands in for one, and its products may lie higher still. Its barrier is that top above the whole molecule's bound state, as it's given. No barrier was searched between that state and the gas or a path's start, so the desorption barrier is taken as the binding's size. A reaction's values are those of the site where its path was followed, and its product may lie lower at another. A table of the fastest reaction's rates takes each method's own fastest at each temperature. But on a layer each reaction's way in from the gas was followed too, and gives the top where it's the harder step. A layer's loss counts from the intact layer, with any co-reactant apart. It's that of one of the better-held molecules, so a weaker one may go sooner, and the last ones later. A method that has no value for it is given r²SCAN+rVV10's in the fates. Those and the uptakes are a freshly dosed layer's, before any co-reactant. A star marks what is bound to the surface, and ·H a molecule or ligand that has taken up a hydrogen.", "rates": {"about": "Rates are by transition-state theory, from each named method's energies on r²SCAN+rVV10's structures, with a value for each temperature. The spread is the range of the methods' logarithms. rev-vdW-DF2 and optB88-vdW are close kin, so their agreement shows little. Gases are ideal, with their translation, rigid rotation, symmetry number and spin. Calculated vibrations are r²SCAN+rVV10's harmonic ones, of the whole molecule and of the surface's light atoms that it engages. A small imaginary one counts as real, and any under 50 cm⁻¹ is raised to that. Estimated vibrations come from a rule of ours, which turns a gas's rigid motions into soft vibrations and is fitted to calculated ones, so their prefactors are only typical ones. On 919 calculated states, most of them outside that fit, it misses the free energy's thermal part by 12% on average (about 13-fold in a rate at 280 °C), and by far more with bulky ligands, so it's shifted to match a like calculated state where there is one. For a bulky precursor that is bonded or reacting on an insulator's layer, that shift instead comes from fits of ours to how tightly its structure is held, made on about 4,000 calculated states. With each face left out in turn, they miss those states' thermal part by 5% on average (about threefold in a rate at 250 °C). They're less sure in the most crowded states, and at a top that is no saddle. On a conductor's layer the same fits are used, and are less sure, since they were made on insulators. They're corrected there by half of their mean miss on the clean face, for that precursor or else for others. Every site is taken to cover 0.2 nm², to match the calculated one, to ignore its neighbours and to trap each molecule that strikes it while it's empty. Desorption follows from that by detailed balance. “At once” marks a constant over kT/h, about 10¹³ s⁻¹, where this theory fails and no spread is given. A reaction's rate is how fast an unreacted site is converted for good, if that were its only reaction. A product can fall back until its by-product leaves, or until a further step uses it up, which is assumed to take a second. Only the time that a site spends unreacted is counted, so a rate can exceed that step's. A reaction with no barrier, whose product lies below the bound molecule, is taken straight from the gas, with no wait as that molecule, so its rate is an upper limit. A layer's group that leaves as a molecule counts as lost only once it's in the gas. An H atom that splits off an arriving molecule on a metal is assumed not to return. The rate includes the wait for a molecule, so it can't exceed the collisions, and methods that all reach that limit may still differ on the barrier. Tunnelling, other conformers and a weakly bound molecule's free gliding are left out, so the spread isn't the whole error. These are single steps on an ideal face, and not rates of growth.", "celsius": [150, 250, 350], "pressures_Pa": {"precursor": 10, "inhibitor": 100, "co-reactant": 100}}, "surfaces": {"Ru(0001)": {"is": "bare Ru(0001)", "work_function_eV": {"r²SCAN+rVV10": 5.14}}, "SiO₂": {"is": "amorphous SiO₂ with 4.1 OH per nm²", "note": "This is one patch of 1.5 nm² of one glass, whose sites differ from each other and from other patches'. It has strained small rings, and hollows about 5 Å deep.", "its_form_here": "These are the values of another form of the surface, 0.02 eV below the prepared one in r²SCAN+rVV10, to which it relaxed once a molecule was taken off.", "slab's_band_edges_from_the_vacuum_eV": {"r²SCAN+rVV10": {"highest_filled": -7.94, "lowest_empty": -1.73}, "HSE06-D3(BJ)": {"highest_filled": -8.88, "lowest_empty": -1.54}}}}, "precursor_on_the_clean_surfaces": {"Ru(0001)": {"cell": "1.57 nm², 100 atoms before the gas, 3×3 k-points and 510 eV", "doubts": ["Some of these results are doubtful; see the notes after them."], "whole_molecule": {"held_by": "no bond or hydrogen bond, going by distances", "shortest_distances_Å": {"its H to the face's Ru": 1.98}, "its_most_stretched_bond": "C–H, by 4%", "bader_charge_of_the_bound_molecule_e": 0.1, "binding_energy_eV": {"r²SCAN+rVV10": -1.57, "rev-vdW-DF2": -1.21, "optB88-vdW": -1.36, "spread": "0.36 eV (23%)"}, "vibrations": "calculated", "desorption": {"log10_prefactor_per_second_at_250_C": 19.3, "log10_rate_constant_per_second": {"r²SCAN+rVV10": [0.1, 3.8, 6.2], "rev-vdW-DF2": [4.3, 7.2, 9.1], "optB88-vdW": [2.6, 5.8, 8.0], "spread": [4.2, 3.4, 2.9]}}}, "fastest_reaction_by_r²SCAN+rVV10_at_250_C": {"equation": "SiH₂(NEt₂)₂ → SiH(NEt₂)₂* + H*", "doubts": ["Some of these results are doubtful; see the notes after them."], "sort": "scission of its Si–H bond", "bader_charge_of_the_gas's_atoms_at_its_end_e": 0.05, "reaction_energy_eV": {"r²SCAN+rVV10": -4.44, "rev-vdW-DF2": -3.83, "optB88-vdW": -3.69, "spread": "0.75 eV (17%)"}, "vibrations": "calculated", "notes_on_the_results": {"doubts": ["No barrier was found on the path to its product, so its rate is an upper limit."]}}, "other_reactions": [{"equation": "SiH₂(NEt₂)₂ → C₈H₂₁N₂Si* + H*, by C–H scission", "doubts": ["Some of these results are doubtful; see the notes after them."], "r²SCAN+rVV10": {"reaction_energy_eV": -4.32}, "notes_on_the_results": {"doubts": ["Another proposed path, which might be lower, came to nothing in DFT."]}}], "notes_on_the_results": {"doubts": ["One of its paths starts from a minimum at about -4.3 eV in r²SCAN+rVV10, which lies below the bound molecule but wasn't counted as whole. A molecule that settles there is held more firmly, and may face higher barriers, than is given."]}}, "SiO₂": {"cell": "1.45 nm², 101 atoms before the gas, 1×1 k-points and 540 eV", "whole_molecule": {"held_by": "1 hydrogen bond between its N and the face's H", "shortest_distances_Å": {"its N to the face's H": 1.64}, "its_most_stretched_bond": "Si–N, by 3%", "bader_charge_of_the_bound_molecule_e": 0.12, "binding_energy_eV": {"r²SCAN+rVV10": -1.17, "rev-vdW-DF2": -1.11, "optB88-vdW": -1.46, "HSE06-D3(BJ)": -1.25, "ωB97M-V": -1.16, "spread": "0.35 eV (30%)"}, "vibrations": "calculated", "desorption": {"log10_prefactor_per_second_at_250_C": 19.6, "log10_rate_constant_per_second": {"r²SCAN+rVV10": [6.8, 9.2, 10.9], "rev-vdW-DF2": [7.4, 9.7, 11.3], "optB88-vdW": [3.2, 6.4, 8.5], "HSE06-D3(BJ)": [5.7, 8.4, 10.2], "ωB97M-V": [6.8, 9.3, 10.9], "spread": [4.2, 3.3, 2.8]}}}, "fastest_reaction_by_r²SCAN+rVV10_at_250_C": {"equation": "O–H* + SiH₂(NEt₂)₂ → O–SiH₂(NEt₂)* + HNEt₂", "doubts": ["Some of these results are doubtful; see the notes after them."], "sort": "exchange of its NEt₂ with the face's O–H", "lengths_at_its_top_Å": {"O–H, parting": 1.36, "H–N, forming": 1.03, "Si–O, forming": 2.29}, "reaction_energy_with_the_by_product_in_the_gas_eV": {"r²SCAN+rVV10": -0.92, "rev-vdW-DF2": -0.85, "optB88-vdW": -0.97, "HSE06-D3(BJ)": -0.94, "ωB97M-V": -0.92, "spread": "0.12 eV (13%)"}, "the_same_with_the_product_settled_to_a_lower_form_which_the_rates_do_not_use_eV": {"r²SCAN+rVV10": -1.19, "rev-vdW-DF2": -1.11, "optB88-vdW": -1.37, "HSE06-D3(BJ)": -1.25, "ωB97M-V": -1.25, "spread": "0.26 eV (22%)"}, "desorption_barrier_of_the_by_product_eV": {"r²SCAN+rVV10": 0.46, "rev-vdW-DF2": 0.42, "optB88-vdW": 0.7, "HSE06-D3(BJ)": 0.55, "ωB97M-V": 0.56, "spread": "0.28 eV (61%)"}, "vibrations": "calculated", "log10_prefactor_per_second_at_250_C": 11.1, "notes_on_the_results": {"doubts": ["An approximate top stands in for its transition state, so its rate is rough.", "Its top is a saddle that a separate search of ours found, and wasn't converged again here."]}}, "other_reactions": [{"equation": "O–H* + SiH₂(NEt₂)₂ → O–SiH(NEt₂)₂* + H₂", "r²SCAN+rVV10": {"reaction_energy_with_the_by_product_in_the_gas_eV": -1.98}}]}}, "inhibitor_on_the_clean_surfaces": {"Ru(0001)": {"cell": "1.01 nm², 64 atoms before the gas, 3×3 k-points and 510 eV", "whole_molecule": {"held_by": "3 bonds between its C and the face's Ru and 1 bond between its N and the face's Ru", "shortest_distances_Å": {"its C to the face's Ru": 2.15, "its N to the face's Ru": 2.21}, "its_most_stretched_bond": "C–C, by 4%", "bader_charge_of_the_bound_molecule_e": -0.29, "binding_energy_eV": {"r²SCAN+rVV10": -3.48, "rev-vdW-DF2": -3.03, "optB88-vdW": -2.75, "spread": "0.73 eV (21%)"}, "vibrations": "calculated", "desorption": {"log10_prefactor_per_second_at_250_C": 19.0, "log10_rate_constant_per_second": {"r²SCAN+rVV10": [-22.2, -14.3, -8.9], "rev-vdW-DF2": [-16.8, -10.0, -5.3], "optB88-vdW": [-13.5, -7.2, -3.0], "spread": [8.7, 7.1, 5.9]}}}, "fastest_reaction_by_r²SCAN+rVV10_at_250_C": {"equation": "aniline → NHPh* + H*, by N–H scission", "doubts": ["Some of these results are doubtful; see the notes after them."], "sort": "scission of its N–H bond", "lengths_at_its_top_Å": {"N–H, parting": 1.45}, "bader_charge_of_the_gas's_atoms_at_its_end_e": -1.01, "reaction_energy_eV": {"r²SCAN+rVV10": -3.47, "rev-vdW-DF2": -3.03, "optB88-vdW": -2.73, "spread": "0.74 eV (21%)"}, "vibrations": "calculated and estimated", "log10_prefactor_per_second_at_250_C": 13.3, "notes_on_the_results": {"doubts": ["By r²SCAN+rVV10 at 250 °C its H could return within a second, so its rate holds only if that H is carried off.", "Its reaction energy is that of a lower form of the product, to which no way was calculated."]}}, "other_reactions": [{"equation": "aniline → C₆H₆N* + H*, by C–H scission", "r²SCAN+rVV10": {"reaction_energy_eV": -3.14}}]}, "SiO₂": {"cell": "1.45 nm², 101 atoms before the gas, 1×1 k-points and 540 eV", "whole_molecule": {"held_by": "1 hydrogen bond between its N and the face's H", "shortest_distances_Å": {"its N to the face's H": 1.73}, "bader_charge_of_the_bound_molecule_e": 0.11, "binding_energy_eV": {"r²SCAN+rVV10": -1.13, "rev-vdW-DF2": -1.03, "optB88-vdW": -1.3, "HSE06-D3(BJ)": -1.16, "ωB97M-V": -1.17, "spread": "0.27 eV (24%)"}, "vibrations": "calculated", "desorption": {"log10_prefactor_per_second_at_250_C": 17.4, "log10_rate_constant_per_second": {"r²SCAN+rVV10": [5.1, 7.5, 9.0], "rev-vdW-DF2": [6.3, 8.5, 9.9], "optB88-vdW": [3.1, 5.8, 7.7], "HSE06-D3(BJ)": [4.7, 7.2, 8.8], "ωB97M-V": [4.7, 7.1, 8.7], "spread": [3.2, 2.7, 2.2]}}}, "fastest_reaction_by_r²SCAN+rVV10_at_250_C": {"equation": "OH* + aniline → NHPh* + H₂O", "doubts": ["Some of these results are doubtful; see the notes after them."], "sort": "condensation of its N–H with the face's O–H group", "lengths_at_its_top_Å": {"N–H, parting": 1.34, "O–H, parting": 1.34, "Si–N, forming": 1.85, "H–O, forming": 1.18}, "desorption_barrier_of_the_by_product_eV": {"r²SCAN+rVV10": 0.5, "rev-vdW-DF2": 0.38, "optB88-vdW": 0.46, "HSE06-D3(BJ)": 0.39, "ωB97M-V": 0.47, "spread": "0.12 eV (24%)"}, "vibrations": "calculated", "log10_prefactor_per_second_at_250_C": 11.8, "notes_on_the_results": {"doubts": ["An approximate top stands in for its transition state, so its rate is rough.", "Its top is a saddle that a separate search of ours found, and wasn't converged again here."]}}, "other_reactions": [{"equation": "aniline → NHPh* + H*, by N–H scission, opening one of the face's Si–O bonds", "r²SCAN+rVV10": {"reaction_energy_eV": -0.46}, "notes_on_the_results": {"doubts": ["At 250 °C its product mostly falls back."]}}]}}, "inhibitor_layers": {"Ru(0001)": {"form": "a layer of C₆H₆N from aniline, held by N–Ru and C–Ru bonds (aniline → C₆H₆N* + ½ H₂)", "molecules_in_the_cell": 3, "molecules_per_nm2": 1.9, "height_Å": 2.6, "bonds_to_the_face": {"N–Ru": {"for_each_molecule": 1.0, "mean_Å": 2.14}, "C–Ru": {"for_each_molecule": 4.7, "mean_Å": 2.28}}, "share_of_the_face_hidden_from_above": 0.74, "widest_opening_from_above_Å": 3.6, "widest_opening_with_one_missing_Å": 6.8, "energy_of_adding_the_first_eV": {"r²SCAN+rVV10": -2.85, "rev-vdW-DF2": -2.47, "optB88-vdW": -2.26, "spread": "0.59 eV (21%)"}, "loss_by_H₂O": {"equation": "C₆H₆N* + H₂O → aniline + OH*", "doubts": ["Some of these results are doubtful; see the notes after them."], "note": "In r²SCAN+rVV10 its top is crossed far faster than this, and the rate is set by the escape of what leaves.", "reaction_energy_with_the_by_product_adsorbed_eV": {"rev-vdW-DF2": -0.86, "optB88-vdW": -0.87}, "reaction_energy_with_the_by_product_in_the_gas_eV": {"r²SCAN+rVV10": 2.12, "rev-vdW-DF2": 1.84, "optB88-vdW": 1.59, "spread": "0.53 eV (25%)"}, "the_same_with_the_product_settled_to_a_lower_form_which_the_rates_do_not_use_eV": {"r²SCAN+rVV10": 1.93, "rev-vdW-DF2": 1.71, "optB88-vdW": 1.5, "spread": "0.43 eV (22%)"}, "vibrations": "calculated", "notes_on_the_results": {"doubts": ["The layer is crowded, in that its weakest molecule gains 0.5 eV less than a lone one in r²SCAN+rVV10. Any one molecule's loss can relieve that, so a fast loss may only thin the layer."]}}}, "SiO₂": {"form": "a layer of C₆H₆N from aniline, held by N–Si bonds, in place of some of the face's OH (aniline + OH* → C₆H₆N* + H₂O)", "molecules_in_the_cell": 5, "molecules_per_nm2": 3.4, "height_Å": 3.9, "bonds_to_the_face": {"N–Si": {"mean_Å": 1.7}}, "hydrogen_bonds": {"the face's O–H to its N": {"for_each_molecule": 0.2, "mean_Å": 1.78}, "its N–H to the face's O": {"for_each_molecule": 0.2, "mean_Å": 2.17}}, "share_of_the_face_hidden_from_above": 0.81, "widest_opening_from_above_Å": 3.2, "widest_opening_with_one_missing_Å": 4.3, "energy_of_adding_the_first_eV": {"r²SCAN+rVV10": 0.11, "rev-vdW-DF2": 0.12, "optB88-vdW": -0.07, "HSE06-D3(BJ)": -0.05, "ωB97M-V": 0.0, "spread": "0.19 eV (173%)"}, "notes_on_the_results": {"doubts": ["By r²SCAN+rVV10 this form wouldn't be taken up in 100 s at 100 Pa and then stay for a second, between 100 and 300 °C, so the layer may not form.", "At 200 °C, with the inhibitor at 100 Pa and what it gives off at 0.1 Pa, this layer's free energy is about 0.4 eV a cell above that of a layer of 1 molecule, by r²SCAN+rVV10 and a lone molecule's thermal terms. So it would fill only with more of the inhibitor, or less of that gas."]}}}, "precursor_on_a_full_layer": {"Ru(0001)": {"cell": "1.57 nm², with 139 atoms in the slab and its layer, 2×2 k-points and a cutoff of 510 eV", "not_searched": ["No further reaction was searched, since in the learned potential the precursor reacts freely with the face itself."], "whole_molecule": {"held_by": "bonding of its Si to the face's Ru, bonding of its H to the face's Ru and hydrogen bonding of its N to an inhibitor's H", "shortest_distances_Å": {"its Si to the face's Ru": 2.36, "its H to the face's Ru": 1.65}, "height_of_its_Si_above_the_undisturbed_layer's_highest_heavy_atom_Å": 0.0, "bader_charge_of_the_bound_molecule_e": -0.06, "binding_energy_eV": {"r²SCAN+rVV10": -2.42, "rev-vdW-DF2": -1.91, "optB88-vdW": -1.94, "spread": "0.51 eV (21%)"}, "vibrations": "estimated", "desorption": {"log10_prefactor_per_second_at_250_C": 21.1, "log10_rate_constant_per_second": {"r²SCAN+rVV10": [-7.1, -1.7, 2.0], "rev-vdW-DF2": [-1.0, 3.2, 6.1], "optB88-vdW": [-1.3, 3.0, 5.9], "spread": [6.1, 4.9, 4.1]}}}, "fastest_reaction_by_r²SCAN+rVV10_at_250_C": {"equation": "SiH₂(NEt₂)₂ → SiH(NEt₂)₂* + H*", "doubts": ["Some of these results are doubtful; see the notes after them."], "sort": "scission of its Si–H bond", "lengths_at_its_top_Å": {"Si–H, parting": 2.16}, "reaction_energy_eV": {"r²SCAN+rVV10": -2.46, "rev-vdW-DF2": -1.98, "optB88-vdW": -1.99, "spread": "0.48 eV (20%)"}, "vibrations": "estimated", "log10_prefactor_per_second_at_250_C": 12.6, "notes_on_the_results": {"doubts": ["By r²SCAN+rVV10 at 250 °C its H could return within a second, so its rate holds only if that H is carried off."]}}}, "SiO₂": "It wasn't calculated, since this layer isn't shown to stay at any of these temperatures, by any of the methods."}, "precursor_on_a_layer_with_one_molecule_missing": {"Ru(0001)": {"cell": "1.57 nm², with 126 atoms in the slab and its layer, 2×2 k-points and a cutoff of 510 eV", "not_searched": ["No further reaction was searched, since in the learned potential the precursor reacts freely with the face itself."], "whole_molecule": "No adsorbed state in which it stays whole is given.", "other_reactions": [{"equation": "SiH₂(NEt₂)₂ → its products* (Si–H parted)", "doubts": ["Some of these results are doubtful; see the notes after them."], "r²SCAN+rVV10": {"reaction_energy_eV": -4.04}, "notes_on_the_results": {"doubts": ["No barrier was found.", "That nothing hinders its way from the gas is the learned potential's finding alone."]}}], "notes_on_the_results": {"doubts": ["No sound bound state of the whole precursor was found, but a pose reacted as DFT relaxed it."]}}, "SiO₂": "It wasn't calculated, since this layer isn't shown to stay at any of these temperatures, by any of the methods."}, "comparison": {"about": "These are calculated steps on ideal slabs, and no forecast of whether or where a film grows, even where the methods agree. A rule that we built on such steps called 22 of 50 published cases of selective deposition rightly (44%), where always saying “no selectivity” gets 25. What follows comes from the same states as the rates above. The precursor's uptake is how often an empty site gains it for at least a second. Where the bound molecule stays that long, every collision is assumed to count, less any that a calculated saddle before that state turns back. Otherwise it's the collisions times the chance of its likeliest reaction that leaves its central atom there. It has a range where a product can fall back or carry that atom off, or where the whole molecule, if it ignored its neighbours, would fill most sites but leaves within a second, as the further step that uses that state up takes a second or no time. Where r²SCAN+rVV10 has a by-product leave within that second, its calculated exit is the further step, and gives no range. By our own criterion the inhibitor stays where a lone molecule takes the layer's form within 100 s at 100 Pa, and then can't return to the gas within a second. A form that loses an H to a metal, or an acidic one to a bare metallic nitride's N or a metal's adsorbed O (whose hop to the metal is assumed), stays instead unless it's over 0.2 eV uphill in free energy, with that H adsorbed or gone as H₂ at 0.1 Pa, and always where we lack the H's energy. The layer is then taken to be complete, unless heat removes one of its molecules, or takes one over the top of a scission on a metal (other than a β hydrogen's), within a second, which may only thin it, and the precursor then has no rate. Nor has it where a form that wouldn't last crosses such a top, or loses one of two fragments other than H, sooner than it returns to the gas. Otherwise, where no form stays the surface is taken to be clean, though a few molecules may still break there, and where only another form does, whose layer wasn't calculated, the precursor has no rate. A layer is full by our own cut-off on what a further molecule gains, and a missing molecule's site is as it was before the inhibitor came. Further bonds, cross-links and reactions of a molecule's leftover ligands are left out, and only a few sorts of loss were searched. A form that has given off a by-product is assumed not to return, though on a hydroxylated oxide it might, by taking a neighbouring OH's proton.", "the_inhibitor's_fate": {"Ru(0001)": {"note": "These leave out its decomposition, which has no calculated rate.", "r²SCAN+rVV10": ["stays unless it decomposes", "stays unless it decomposes", "stays unless it decomposes"], "rev-vdW-DF2": ["stays unless it decomposes", "stays unless it decomposes", "stays unless it decomposes"], "optB88-vdW": ["stays unless it decomposes", "stays unless it decomposes", "stays unless it decomposes"]}, "SiO₂": {"r²SCAN+rVV10": ["reacts too slowly to stay", "reacts too slowly to stay", "reacts too slowly to stay"], "rev-vdW-DF2": ["reacts too slowly to stay", "reacts too slowly to stay", "reacts too slowly to stay"], "optB88-vdW": ["reacts too slowly to stay", "reacts too slowly to stay", "reacts too slowly to stay"], "HSE06-D3(BJ)": ["reacts too slowly to stay", "reacts too slowly to stay", "reacts too slowly to stay"], "ωB97M-V": ["reacts too slowly to stay", "reacts too slowly to stay", "reacts too slowly to stay"]}}, "log10_of_the_precursor's_uptake_on_Ru(0001)_over_that_on_SiO₂": {"without the inhibitor": {"r²SCAN+rVV10": [0.0, 0.3, 1.4], "rev-vdW-DF2": [0.0, 0.7, 1.9], "optB88-vdW": [0.0, 0.0, 0.2], "spread": [0.0, 0.7, 1.7]}}, "at_250_C": {"the inhibitor": "By r²SCAN+rVV10, on Ru(0001) the inhibitor stays unless it decomposes, and on SiO₂ it reacts too slowly to stay. On Ru(0001) one more molecule would still lower the free energy, by about 0.2 eV, so a real layer may be denser, and may block better. On Ru(0001) no rate is given for the layer's loss by heat. On SiO₂ the inhibitor would react in about 10^4.9 s, so a longer dose or a slightly lower barrier would leave some of it. On SiO₂ the inhibitor's own barrier is rough, as its top is no saddle.", "without the inhibitor": "By r²SCAN+rVV10, on Ru(0001) the precursor is taken up by reacting (SiH₂(NEt₂)₂ → SiH(NEt₂)₂* + H*), at about 10^4 s⁻¹. On Ru(0001) DFT didn't search for a barrier on the way to that path's start, so the rate may be too high. On SiO₂ the precursor is taken up by reacting (O–H* + SiH₂(NEt₂)₂ → O–SiH₂(NEt₂)* + HNEt₂), at very roughly 10^4 s⁻¹. On SiO₂ the top is approximate, so the rate is rough. On SiO₂ part of that reaction's way has no calculated top, so the rate may be too high. Its calculated uptake is within tenfold on the two by all 3 methods. It's over 1 s⁻¹ on both by all 3 methods."}}, "run_times": {"about": "Measured hours of all the calculations that this pair draws on, most of which other records share. A card is a GPU.", "programs": ["dft", "dft", "PET-MAD-S 1.6.0", "simple-dftd3 1.7"], "r²SCAN+rVV10": {"core_hours": 1687.75}, "rev-vdW-DF2": {"core_hours": 197.6}, "optB88-vdW": {"core_hours": 168.47}, "HSE06-D3(BJ)": {"core_hours": 5.04, "card_hours": 0.15}, "ωB97M-V": {"core_hours": 11.81, "card_hours": 0.28}, "searches, and other runs": {"core_hours": 430.22, "card_hours": 0.24}}}